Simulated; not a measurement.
{"formula": "SnS", "space_group": "Pnma", "property": "barrier to an ion's migration", "of": {"ion": "S", "charge": -2, "mechanism": "vacancy", "path": "the easiest"}, "method": {"name": "r²SCAN+rVV10 in a supercell, on paths from nudged elastic bands in the learned potential PET-MAD", "program": "The DFT code, with UPET 0.3.1 and ASE 3.30 for the paths", "known_error": "For doubly charged ions in crystals without moments we have compared only four barriers with measurements, which plain r²SCAN missed by 0.1 to 0.3 eV, three of them too low."}, "notes": ["The barrier is the least energy, above the lowest form of one isolated vacancy, at which the hops that were found join into an endless path. The energy to make the vacancy, its binding to other defects, and zero-point motion are left out.", "The supercell has 64 atoms and repeats every 11.9 Å, with the crystal's lattice held. The vacancy is made by removing S²⁻, against a uniform background charge, so no polaron goes with it.", "The potential's own values come from structures that the learned potential PET-MAD relaxed and DFT didn't. The potential was trained on r²SCAN, and has no notion of charge.", "Within one search, any second potential only recalculates the energies, with no atom moved, and its figures aren't given here.", "The search follows a limited number of forms and hops, and can miss a lower path.", "Fixed settings of the search for hops, unless a run says otherwise: BFGS relaxes the defect's forms to 0.015 eV/Å or for 150 steps, whichever comes first. A band starts with 5 to 9 images between its ends, and has springs of 1 eV/Å² and the improved tangent. FIRE moves it to 0.3 eV/Å or for 25 steps, and then, with its top image climbing and looser limits for the others, to 0.04 eV/Å or for 80 steps. A band that passes a resting place is split there. A top image that hasn't settled is then moved on its own, by BFGS. A hop is given up if its ends relax to other places, if over 0.12 eV/Å is left on its top image, or if an atom jumps over 2.2 Å between images. In a larger cell BFGS relaxes each form and saddle to 0.01 eV/Å or for 110 steps, with a saddle kept from moving along its band. Any band still running 120 minutes into the search is stopped, and so is any relaxation at 180 minutes.", "Fixed settings of DFT's correction of a hop: it takes up to 10 quasi-Newton steps, which start from the potential's force constants and move no atom over 0.2 Å. They end once the next is predicted to change the energy by under 0.02 eV, or 0.06 after the last that is allowed, and that change is added. A saddle whose first forces reach 0.15 eV/Å (rms) is also tested by a step off it, if any step is left.", "The values leave out spin–orbit coupling."], "caution": "Some of these results are doubtful; see the notes after them.", "values": {"barrier_eV": 0.66, "path_crosses_the_crystal": "in the bc plane", "hops_calculated_in_DFT": [{"between": "two S sites", "length_Å": 3.72, "saddle_above_the_lowest_form_eV": 0.66}], "neighbours_of_the_moving_ion": {"at_the_limiting_saddle": "3 Sn at 2.57 to 2.79 Å, 1 more Sn at 3.33 Å and 4 S at 3.34 to 3.75 Å", "nearest_other_atom_there": "Sn at 3.62 Å", "nearest_Sn_there_had_they_not_moved": "2.06 to 3.14 Å", "nearest_Sn_when_it_is_on_its_lattice_site": "3 at 2.64 Å"}, "by_the_learned_potential_alone": {"barrier_without_size_correction_eV": null, "energies_along_the_limiting_hop_without_size_correction_eV": [0.0, 0.02, 0.15, 0.17, 0.14, 0.47, 0.68, 0.52, 0.49, 0.24, 0.0], "limiting_hop_bows_by_Å": 0.3}}, "structure": {"cell": {"a": 11.176, "b": 3.956, "c": 4.444}, "sites": [["Sn", "4c", 0.1186, 0.25, 0.1289], ["S", "4c", 0.3501, 0.25, 0.0154]], "relaxed_in": "r²SCAN+rVV10", "starting_structure": "a measured one from the Crystallography Open Database"}, "ground_state": {"method": "r²SCAN+rVV10", "program": "dft", "energy_above_hull_meV_per_atom": 0, "magnetic_order": "none"}, "notes_on_the_results": {"notes": ["The barrier isn't corrected for the strain between the defect and its periodic copies, which is often worth 0.1 eV. The potential's correction, from a cell of 320 atoms (21.3 Å), wasn't applied, since its energies, on structures that it relaxed and DFT didn't, shift there against each other by up to 0.27 eV, which is more than strain would explain, so the cell's size may matter more than usual. By a sum over point charges, the charge's interaction with its copies makes the barrier too high by about 0.5 eV divided by the static permittivity, which wasn't calculated.", "On the potential's vacancy and saddle, r²SCAN+rVV10 found forces of 0.15 eV/Å (rms). Relaxing them in r²SCAN+rVV10 moved atoms by up to 1.01 Å. That took 7 steps for the vacancy and 1 step for the saddle.", "Joining hops into one network in all three directions takes 1.37 eV, by a calculation that rests partly on structures which only the potential relaxed.", "The potential's own barrier has no value, since the top of a hop that may decide the barrier changes from 0.68 to 0.41 eV between supercells of 64 and 320 atoms. Taken as they stand, its energies give 0.68 eV in this supercell.", "The remaining notes are on the crystal's structure and ground state.", "At its size, the gap in r²SCAN+rVV10 is typically 20 to 40% too narrow, by our tests, and can be under half the real one."]}, "run_times": {"this_property": ["The learned potential PET-MAD, relaxations and nudged elastic bands for a vacancy's hops (63 atoms, at least 4 paths, minima and saddles relaxed again with 319 atoms): 2.5 min on 16 vCPUs (AMD EPYC).", "The learned potential PET-MAD, finite-difference Hessian to precondition DFT's steps, 2 runs (63 atoms): 39 to 42 s each on 4 vCPUs (AMD EPYC).", "r²SCAN+rVV10 single point, 10 runs (63 atoms, 1 k-point, charged cell): 22 to 32 s each on 4 vCPUs (AMD EPYC), summing to 4.7 min.", "Together these used 65 vCPU-minutes."]}}